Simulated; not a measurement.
{"fragment": "SiH3", "formula": "SiH3", "face": "tetragonal MoSi₂(112)", "about": "Part of a network of reactions for the thermal atomic layer deposition of MoSi2 on itself. The slab was cut from the crystal at rev-vdW-DF2's lattice (a = 3.215, c = 7.867 Å), and is 8.3 Å thick, with its lowest 57% of atoms held and Si outermost. In rev-vdW-DF2 it had the lowest surface energy of 19 endings of 9 low-index faces that aren't polar, each in its smallest cell, at chemical potentials midway between those of the film's equilibria with its two neighbouring solids. In rev-vdW-DF2's tests of this slab with Cl, CO and an adatom, a finer k-mesh than the energies' moved an energy of adsorption by up to 0.02 eV (1.8%), a wider cell (where the site was the same) by 0.03 eV (2.3%), and more held layers by 0.09 eV (7.4%), where the percentages are of those energies' mean size. Its outer atoms shift off their symmetric places, in patterns that lie within 0.02 eV a cell of one another. The film is taken to be this form of the crystal, though it may grow in another, or be amorphous.", "method": "Plane-wave PAW DFT. rev-vdW-DF2 made the structures and vibrations, from starts that learned potentials proposed, and r²SCAN+rVV10, optB88-vdW and RPBE are single points on those structures. optB88-vdW is close kin to rev-vdW-DF2, so their agreement shows little, and RPBE has no dispersion, so it binds large fragments too weakly. A star marks what is adsorbed. Each fragment is alone in its cell on a clean face, where a film that grows is crowded and rough. Energies are electronic, with no zero-point energy unless they say so. The slab is Mo24Si60, with its lowest 48 atoms held, in a cell of 1.24 nm² by 25 Å, with a dipole correction. Its k-mesh is 2×2 shifted for structures and 3×3 for energies, which are extrapolated from a Gaussian smearing of 0.2 eV. Each energy had a search for lower electronic states. rev-vdW-DF2's also tested for a magnet, and the other methods have spin only where it found one. Free molecules and solids were relaxed in rev-vdW-DF2 too, in cells and meshes of their own, and each method has one cutoff for them and the slab. Atoms count as bonded within 1.22 times the sum of their covalent radii plus 0.1 Å, and hollows of different stacking aren't told apart. Wavenumbers are with the slab held still, so by the reduced mass the stretch of a bond to one of its atoms is too low, by up to about half where that atom is much the lighter.", "search": "The learned potential PET-MAD relaxed 32 starts, which were made by docking it at random sites. It then tried 16 changes to the lowest. Another learned potential relaxed 96 more starts. DFT relaxed 4 of the proposed structures.", "known_errors": ["Against 9 binding energies of H, O and small molecules on Ru, Rh and Ir, derived from measurements, the mean absolute error was 0.33 eV (29% of the mean size) in rev-vdW-DF2, 0.49 (43%) in r²SCAN+rVV10, 0.33 (29%) in optB88-vdW and 0.29 (25%) in RPBE. In rev-vdW-DF2, all of them were too strong. RPBE's error is mostly that of NH₃ and two alkanes, which it binds too weakly or not at all. In rev-vdW-DF2, 7 differences between them of over 0.2 eV (0.61 on average) were 25% off, and 100% had the right sign. So rev-vdW-DF2 missed our pass mark (0.2 eV and 25%, with differences under 50% off and 85% right in sign). Trends between faces are barely tested. No measured case had a halogen, a precursor or a large ligand, or was on Mo or a compound.", "A random 75 early fragments were searched again, about three times as hard and from another seed. In rev-vdW-DF2 that found a state over 0.1 eV lower (3% of a mean formation energy) in 6 of them, by at most 0.8 eV. The larger ones among them had had about 50 to 65 starts on PET-MAD, where later ones have 112."], "first_starts_that_became_something_else_on_PET-MAD": {"SiH2* + H*": 6}, "formation_energy_eV": {"reaction": "SiH4(g) → SiH3* + 0.5 H2(g)", "rev-vdW-DF2": -0.78, "r²SCAN+rVV10": -0.85, "optB88-vdW": -0.8, "RPBE": -0.51, "range": "0.34 eV, 46% of their mean size (0.07 eV without RPBE)", "signs": "agree"}, "in_rev-vdW-DF2": {"bonded": "Si to 1 Si", "bonds_to_the_slab_Å": {"Si1–Si(s)": [2.35]}, "own_bonds_Å": {"Si1–H2": 1.5, "Si1–H3": 1.5, "Si1–H4": 1.5}, "bader_charge_e": 0.05, "bader_charges_e": {"Si1": 1.98, "H2": -0.65, "H3": -0.65, "H4": -0.65}, "work_function_eV": {"clean": 4.58, "with_it": 4.63}, "largest_move_of_a_slab_atom_Å": 0.14, "wavenumbers_cm-1": "50 61 109 282 469 477 829 904 906 2123 2138 2142", "poses_and_their_eV_above_it_on_the_structures_mesh": [["Si to 1 Si", 0.0], ["Si to 1 Mo and 1 Si; H to 1 Si", 0.28]], "structure_Å": "Si1 0.00 0.00 2.48; H2 -0.59 1.32 2.86; H3 -0.78 -1.09 3.14; H4 1.42 -0.05 2.96; Si(s) -0.01 -0.18 0.13"}, "run_times": ["a search for a fragment's poses with the learned potential PET-MAD (88 atoms): 119 s on 16 vCPUs (AMD EPYC).", "relaxations with a learned potential, and not DFT (88 atoms): 10 s on one shared H100.", "rev-vdW-DF2 relaxation of a slab, 5 runs (84 to 88 atoms): 23 to 126 s each on 16 vCPUs (AMD EPYC).", "rev-vdW-DF2 single point on a slab, with a search for lower electronic states, 3 runs (84 to 88 atoms): 16 to 186 s each on 16 vCPUs (AMD EPYC).", "r²SCAN+rVV10 single point on a slab, with a search for lower electronic states, 2 runs (84 to 88 atoms): 92 to 99 s each on 16 vCPUs (AMD EPYC).", "optB88-vdW single point on a slab, with a search for lower electronic states, 2 runs (84 to 88 atoms): 29 to 33 s each on 16 vCPUs (AMD EPYC).", "RPBE single point on a slab, with a search for lower electronic states, 2 runs (84 to 88 atoms): 27 to 41 s each on 16 vCPUs (AMD EPYC).", "rev-vdW-DF2 force constants of an adsorbate by finite differences in the DFT code (88 atoms): 258 s on 16 vCPUs (AMD EPYC)."]}